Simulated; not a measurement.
{"formula": "Sc2NbRh5", "space_group": "Pbam", "property": "optical response and colour of a metal", "method": {"name": "r²SCAN", "program": "dft", "known_error": "In our tests on 21 metals, its reflectance near 633 nm missed the measured one by 4 percentage points in the median, but by 19 to 28 in copper, TiN and AuAl₂, and in an earlier test by 38 in VN."}, "notes": ["The spectrum is that of independent particles, without local fields or spin–orbit coupling. The free electrons' damping isn't calculated, but taken as 0.1 eV. The transitions between bands are smeared by 0.1 eV, and their lifetimes, which would smooth peaks and dips, are left out.", "A reflectance is a flat surface's at normal incidence, and the colour is that of its mirror reflection in daylight. They and ε are means over polarisations. The film is free-standing and has that mean ε, and the sunlight is AM1.5G. The sphere is far smaller than the wavelength, and a value for a range is a mean over photon energy. The dip is the lowest clear local minimum from 390 to 750 nm, and its place is only rough.", "The lowest plasmon is taken as the first energy at which ε₁ rises through zero with an ε₂ under 2, or under 5 if that zero is sharp. The strongest peak of energy loss can lie far higher. Over 8 eV ε₁ often grazes zero, so the plasmon can be many eV wide, and another zero could have counted. Its energy hasn't been tested against measurement."], "structure": {"cell": {"a": 5.523, "b": 10.578, "c": 4.273}, "sites": [["Sc", "4g", 0.1502, 0.3558, 0], ["Nb", "2b", 0, 0, 0.5], ["Rh", "2d", 0, 0.5, 0.5], ["Rh", "4g", 0.1737, 0.1047, 0], ["Rh", "4h", 0.1088, 0.7638, 0.5]], "relaxed_in": "r²SCAN", "starting_structure": "a calculated one from the Alexandria database"}, "values": {"unscreened_plasma_energy_of_free_electrons_eV": 3.27, "least_unscreened_plasma_energy_over_polarisations_eV": 2.85, "polarisation_of_plasmon_and_onset": "along b", "lowest_plasmon_eV": 10.69, "interband_onset_eV": null, "reflectance_percent": {"450 nm": 51, "550 nm": 56, "633 nm": 57, "650 nm": 57}, "permittivity_at_633_nm": {"ε1": 1.4, "ε2": 25}, "dip_in_reflectance": {"wavelength_nm": 390, "reflectance_percent": 48}, "interband_ε2": {"0.5 eV": 93, "0.75 eV": 58, "1 eV": 43, "1.25 eV": 38, "1.5 eV": 33, "2 eV": 25, "3 eV": 17, "5 eV": 13}, "colour_CIELAB": {"L*": 79, "a*": 0, "b*": 4, "C*": 4}, "sunlight_absorbed_by_an_opaque_piece_percent": 40, "daylight_through_a_10_nm_film_percent": 20, "width_of_hyperbolic_range_eV": 0.0, "absorption_of_a_small_sphere_in_water_um2_per_um3": {"400 to 700 nm": 12, "700 to 1350 nm": 4.2}, "mean_interband_ε2_from_800_to_2500_nm": 49}, "ground_state": {"method": "r²SCAN", "program": "dft", "energy_above_hull_meV_per_atom": 70, "magnetic_order": "none"}, "notes_on_the_results": {"notes": ["The free electrons' plasma energy is 3.27 eV (3.4 along a, 3.5 along b and 2.9 along c). The plasmon is given for light polarised along b, where the crystal conducts best. That polarisation's ε₁ first rises through zero at 0.36 eV, but with an ε₂ of 139 that is too damped to count as a plasmon. The lowest zero that is sharp, or has little loss, is the plasmon at 10.69 eV.", "For light polarised along b, the ε₂ of the transitions between bands is already over 1 at 0.3 eV, the lowest energy that is looked at, so no onset is given. A clear window, in which it stays under 1 just above the plasmon, is looked for only where the plasmon lies under 5 eV.", "At 633 nm, by axis, ε is −0.44 + 26i along a, 1.8 + 23i along b and 2.8 + 27i along c. Depending on the polarisation, it reflects 58% along a, 54% along b and 57% along c, a contrast of 4 points.", "The absorption of a small sphere of it in water has no strong, clear peak between 0.5 and 5 eV, but rises to 38 μm² per μm³ by 5 eV. The sphere's plasmon needs ε₁ near −3.5 and a small ε₂.", "From 0.67 eV to 2.51 eV, ε₁ is negative for one polarisation and positive for another, and that is the widest of several such stretches. But to count as hyperbolic it has to be larger in size than ε₂ in both, and no such range is 0.05 eV wide. Within that stretch it comes nearest at 1.01 eV, where ε is 9.1 + 42i along a, −9.7 + 45i along b and −5.4 + 45i along c."]}, "run_times": {"this_property": ["r²SCAN single point with independent-particle optics (16 atoms, 240 k-points, 120-point k-mesh for the optics, 278 bands, k·p interpolation between the k-points): 4.4 min on 4 vCPUs (Intel Xeon)."]}}